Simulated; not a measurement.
{"formula": "Zr4NbC4", "space_group": "I4/m", "property": "surface energy and work function", "of": {"face": "(1 0 1)", "termination": "Zr, with C at 0.39 Å, Zr at 0.79 Å and C at 1.18 Å beneath it as cut"}, "method": {"name": "r²SCAN on a slab", "program": "dft", "known_error": "In our r²SCAN tests, work functions were 0.2 eV too low on average and up to 0.7 (37 faces of 16 crystals), and five elements' mean surface energies within 21% of measurement; compounds' are untested."}, "notes": ["The surface stress is rough: in our test on one face of a metal, it went from 0.8 to 1.9 N/m with the mesh and the thickness.", "The cut breaks 28.2 Zr–Zr (3.22 to 3.39 Å), 18.8 Zr–C (2.37 to 2.43 Å) and 12.5 Zr–Nb (3.37 Å) bonds per nm², for the two new faces together.", "The slab is bare and stoichiometric. A learned potential (PET-OMat) chose its cut and starting positions, from which r²SCAN relaxed it. A reconstruction may have been missed, and no other thickness was tried."], "caution": "Some of these results are doubtful; see the notes after them.", "values": {"surface_energy_J_per_m2": 2.31, "work_function_eV": 2.78, "tensile_surface_stress_averaged_over_directions_N_per_m": 0.7, "outer_atoms_move_out_from_slab_middle_A": {"Zr": -0.15}}, "structure": {"cell": {"a": 7.329, "c": 4.724}, "sites": [["Zr", "8h", 0.1912, 0.3913, 0], ["Nb", "2a", 0, 0, 0], ["C", "8h", 0.0943, 0.708, 0]], "relaxed_in": "r²SCAN", "starting_structure": "a calculated one from the Alexandria database", "slab": {"atoms": 27, "thickness_A": 11.9, "surface_cell": {"a": 5.7, "b": 5.7, "gamma": 80.1}}}, "ground_state": {"method": "r²SCAN", "program": "dft", "energy_above_hull_meV_per_atom": 64, "magnetic_order": "ferromagnetic", "kind_of_order_is_decided_in_this_method": false}, "notes_on_the_results": {"notes": ["Those differ slightly, which adds to the error of any difference between the runs, and can by itself fail a check.", "The slab loses the crystal's weak moments, of up to 0.13 μB, so its energy is counted from the crystal without them. A run can lose moments even where they would lower its energy, so a slab with moments may be lower.", "The remaining notes are on the crystal's structure and ground state.", "The magnetic order is undecided, since the lowest states are too close to rank with confidence. DFT often gives a metal weak moments that the real one lacks, so this one's may not be real."]}, "run_times": {"this_property": ["The learned potential PET-OMat, first guess at the structure, which DFT may not use (9 atoms): 8 s on 4 vCPUs (Intel Xeon).", "The learned potential PET-OMat, screening and relaxations of candidate slabs, 3 runs (at most 96 atoms): from 34 s (1 face) to 4.4 min (14 faces) on 16 vCPUs (AMD EPYC), summing to 5.9 min.", "r²SCAN relaxation in a fixed cell (45 atoms, 25 k-points, spin-polarised, cell with vacuum, 5 steps): 29 s on one H100 GPU.", "r²SCAN single point (45 atoms, 64 k-points, spin-polarised, cell with vacuum): 6.0 min on 4 vCPUs (AMD EPYC 9R45).", "r²SCAN single point (9 atoms, 1,792 k-points, spin-polarised): 2.1 min on 16 vCPUs (AMD EPYC).", "r²SCAN relaxation in a fixed cell, 4 runs (spin-polarised, cell with vacuum): from 1.7 min (27 atoms, 49 k-points, 6 steps) to 5.6 min (36 atoms, 35 k-points, 8 steps) on 16 vCPUs, summing to 12 min.", "r²SCAN single point, 7 runs: from 30 s (27 atoms, 100 k-points, cell with vacuum) to 4.3 min (18 atoms, 910 k-points, spin-polarised) on 16 vCPUs, summing to 13 min.", "Together these used 9.2 vCPU-hours and 29 s of an H100.", "These runs were for 4 cuts of its faces together."]}}